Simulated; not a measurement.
{"formula": "Ti6FeCo", "space_group": "I4/mmm", "property": "plasma frequency and Fermi velocity", "method": {"name": "r²SCAN", "program": "The DFT code and BoltzTraP2 26.3.1", "known_error": "In our tests on 28 metals, its plasma frequencies missed the measured ones by 13% in the median and were mostly too high, most of all in the magnets Fe and FeSn, at 1.7 and 2.6 times the measured."}, "notes": ["BoltzTraP2 interpolated the bands from 1066 irreducible k-points. The sums over the Fermi surface are at 300 K, without spin–orbit coupling. The plasma frequency is Drude's, unscreened. All electrons are taken to have one mean free path λ, which isn't calculated. Correlations that make electrons heavier are left out.", "These are the figures of the magnetic order that is given, and can change much with that order.", "The remaining notes are on the crystal's structure and ground state.", "r²SCAN puts the magnetic metals Cr, Fe and Co too low in energy beside many of their compounds, so one that has been made can seem unstable, most of all where that element is among its competing phases.", "r²SCAN can give a metal moments that are too large, or that the real one lacks, and can choose the wrong order."], "values": {"plasma_frequency_eV": 3.75, "rms_fermi_velocity_1e5_m_per_s": 2.87, "resistivity_times_mean_free_path_1e-16_ohm_m2": 10.8, "lowest_plasma_frequency_eV": 2.91, "highest_plasma_frequency_eV": 4.11, "resistivity_times_mean_free_path_along_best_axis_1e-16_ohm_m2": 9.1, "resistivity_times_mean_free_path_along_worst_axis_1e-16_ohm_m2": 17.5, "spin_polarisation_of_current_percent": -12}, "structure": {"cell": {"a": 4.25, "c": 13.468}, "sites": [["Ti", "4e", 0, 0, 0.249], ["Ti", "8g", 0, 0.5, 0.1086], ["Fe", "2a", 0, 0, 0], ["Co", "2b", 0, 0, 0.5]], "relaxed_in": "r²SCAN", "starting_structure": "a calculated one from the Alexandria database"}, "ground_state": {"method": "r²SCAN", "program": "dft", "energy_above_hull_meV_per_atom": 48, "magnetic_order": "ferrimagnetic"}, "notes_on_the_results": {"notes": ["The plasma frequency is 4.11 eV in the ab plane and 2.91 along c, with a root mean square of 3.75.", "The resistivity times λ is 9.10 × 10⁻¹⁶ Ω m² in the ab plane and 17.5 along c, with a harmonic mean of 10.8.", "The mean plasma frequency is 2.48 eV for the majority spin and 2.82 eV for the minority spin, which add in squares. In these sums the two spins have 0.54 and 0.46 states per eV and atom, with root-mean-square velocities of 2.59 and 3.17 × 10⁵ m/s. With one relaxation time, the current's spin polarisation is 12%, in favour of the minority spin."]}, "run_times": {"this_property": ["r²SCAN single point with band energies, 8 runs (8 atoms, 784 k-points, spin-polarised): from 7 s (bands at 65 k-points) to 39 s (bands at 320 k-points) on 16 vCPUs, summing to 3.2 min.", "BoltzTraP2, band interpolation and Boltzmann transport, 4 runs (8 atoms, 17 bands): from 5 s (65 irreducible k-points) to 13 s (1,066 irreducible k-points) on 4 vCPUs (Intel Xeon), summing to 29 s.", "Together these used 54 vCPU-minutes."]}}